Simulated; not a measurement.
{"formula": "MgSnN2", "space_group": "Pna2_1", "property": "surface energy and band edges", "of": {"face": "(1 1 0)", "terminations": ["MgN, with MgN at 0.38 Å beneath it as cut", "MgN, with SnN at 0.38 Å beneath it as cut"]}, "method": {"name": "r²SCAN on a slab", "program": "dft"}, "notes": ["The cut breaks 8.1 Mg–N (2.09 to 2.10 Å) and 4.0 Sn–N (2.06 to 2.07 Å) bonds per nm², for the two new faces together.", "The slab's two sides differ, so its energy and stress are their means, and any pair of numbers is in the order of the terminations.", "The slab is bare and stoichiometric. A learned potential (PET-OMat) chose its cut.", "The values leave out spin–orbit coupling.", "The remaining notes are on the crystal's structure and ground state.", "The gap in r²SCAN is typically 20 to 30% too narrow, by our tests."], "caution": "Some of these results are doubtful; see the notes after them.", "values": {"mean_surface_energy_J_per_m2": null, "ionisation_energy_eV": null, "electron_affinity_eV": null}, "structure": {"cell": {"a": 5.913, "b": 6.878, "c": 5.477}, "sites": [["Mg", "4a", 0.0831, 0.1246, 0], ["Sn", "4a", 0.0834, 0.6257, 0.0029], ["N", "4a", 0.0788, 0.6221, 0.382], ["N", "4a", 0.0852, 0.1276, 0.3843]], "relaxed_in": "r²SCAN", "starting_structure": "a calculated one from the Materials Project", "slab": {"atoms": 80, "thickness_A": 22.4, "surface_cell": {"a": 5.48, "b": 9.07, "gamma": 90.0}}}, "ground_state": {"method": "r²SCAN", "program": "dft", "energy_above_hull_meV_per_atom": 0, "magnetic_order": "none"}, "notes_on_the_results": {"notes": ["As cut, the slab has an electric field inside, from a polar cut or from charge that passes between its sides, and it wasn't relaxed. Another termination of this face needn't have one. Such a field tilts a slab's levels, and makes its energy depend on its thickness. So its figures are unreliable, and none is given as a value."], "on_the_method": {"known_error": "None applies, since it gives no value."}}, "run_times": {"this_property": ["The learned potential PET-OMat, first guess at the structure, which DFT may not use (16 atoms): 10 s on 4 vCPUs (AMD EPYC).", "The learned potential PET-OMat, screening and relaxations of candidate slabs, 5 runs (at most 128 atoms): from 33 s (1 face) to 7.1 min (13 faces) on 16 vCPUs (AMD EPYC), summing to 12 min.", "r²SCAN relaxation in a fixed cell, 6 runs (cell with vacuum): from 12 s (32 atoms, 9 k-points, 4 steps) to 42 s (48 atoms, 20 k-points, 4 steps) on 16 vCPUs (AMD EPYC), summing to 2.1 min.", "r²SCAN single point, 10 runs: from 18 s (48 atoms, 12 k-points, cell with vacuum) to 4.3 min (80 atoms, 60 k-points, cell with vacuum) on 16 vCPUs (AMD EPYC), summing to 9.9 min.", "r²SCAN single point, 9 runs: from 11 s (16 atoms, 72 k-points) to 49 s (32 atoms, 16 k-points, cell with vacuum) on 4 vCPUs (AMD EPYC), summing to 3.8 min.", "r²SCAN single point with band energies, 3 runs (48 atoms, cell with vacuum): from 45 s (16 k-points, bands at 28 k-points) to 73 s (30 k-points, bands at 29 k-points) on 16 vCPUs (AMD EPYC), summing to 3.0 min.", "r²SCAN single point with band energies, 2 runs (16 atoms, bands at 1 k-point): 10 s (36 k-points) and 12 s (54 k-points) on 4 vCPUs (AMD EPYC).", "HSE06 single point (16 atoms, 54 k-points): 24 s on 16 vCPUs (AMD EPYC).", "HSE06 single point, 3 runs (32 atoms, 9 k-points, cell with vacuum): 3.4 to 4.7 min each on 16 vCPUs (AMD EPYC), summing to 12 min.", "Together these used 11 vCPU-hours.", "These runs were for 5 cuts of its faces together."]}}